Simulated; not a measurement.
{"formula": "PdVO4", "space_group": "I4_1md", "property": "electronic permittivity and Born charges", "method": {"name": "HSE06 perturbation theory, with the ions held, on the structure from r²SCAN, in its magnetic order and averaged over that order's domains", "program": "dft", "known_error": "In our tests of HSE06 on 15 magnetic insulators, beside four in which it gave no value or didn't finish, the electronic permittivity was typically 6% from the measured one, and no crystal's mean error was much over 10%, except in two compounds of Eu, whose values were 20 and 51% too high."}, "notes": ["HSE06, or a U, can also open a gap in a crystal that is really a metal, and an insulator's response then doesn't apply to it.", "The indices and the reflectance, at normal incidence, hold well below the gap and above the vibrations, and the polarisability is by Clausius and Mossotti's relation. A single permittivity is a mean over directions, and the single index and the reflectance follow from the mean electronic permittivity. The principal indices are listed lowest first, and the birefringence is their spread.", "Tensors have x along a and y in the plane of a and b, and a Born tensor is that of the atom at its site's listed position, with a row for each direction of the field. An element's sites are numbered in the structure's order.", "The structure's stability wasn't tested in HSE06.", "The remaining notes are on the crystal's structure and ground state.", "Without a U, r²SCAN can turn an insulating oxide or halide with moments into a metal.", "r²SCAN can give a metal moments that are too large, or that the real one lacks, and can choose the wrong order."], "caution": "Some of these results are doubtful; see the notes after them.", "structure": {"cell": {"a": 6.403, "c": 5.997}, "sites": [["Pd", "4a", 0, 0, 0], ["V", "4a", 0, 0, 0.4981], ["O", "8b", 0, 0.303, 0.5091], ["O", "8b", 0, 0.3111, 0.9871]], "relaxed_in": "r²SCAN", "starting_structure": "a calculated one from the Alexandria database"}, "values": {"electronic_permittivity": 9.82, "refractive_index": 3.13, "principal_refractive_indices": [3.033, 3.033, 3.327], "birefringence": 0.294, "reflectance_below_the_gap": 0.266, "electronic_polarisability_Å3_per_formula_unit": 11.0, "electronic_permittivity_tensor": [[9.2, 0, 0], [0, 9.2, 0], [0, 0, 11.1]], "born_charges_e": [{"site": "Pd", "mean": 3.51, "tensor": [[2.25, 0, 0], [0, 4.6, 0], [0, 0, 3.69]]}, {"site": "V", "mean": 6.31, "tensor": [[3.74, 0, 0], [0, 8.26, 0], [0, 0, 6.94]]}, {"site": "O1", "mean": -2.73, "tensor": [[-0.91, 0, 0], [0, -4.3, -0.32], [0, -0.12, -2.99]]}, {"site": "O2", "mean": -2.18, "tensor": [[-0.91, 0, 0], [0, -3.3, 0.3], [0, 0.27, -2.32]]}]}, "ground_state": {"method": "r²SCAN", "program": "dft", "energy_above_hull_meV_per_atom": 89, "magnetic_order": "antiferromagnetic"}, "notes_on_the_results": {"notes": ["The crystal has no gap in r²SCAN, and a separate run found one of 1.56 eV in HSE06.", "Where the gap without exact exchange is narrow or closed, as it is here, HSE06's electronic permittivity can be far off."]}, "run_times": {"this_property": ["HSE06 single point (24 atoms, 32 k-points, spin-polarised): 68 s on 16 vCPUs (Intel Xeon).", "HSE06 DFPT permittivity and Born charges with their ground state (24 atoms, 32 k-points, further k-points of its own for the field's response, spin-polarised): 14 min on 32 vCPUs (Intel Xeon).", "Together these used 7.9 vCPU-hours."]}}